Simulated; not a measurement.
{"formula": "AgZnInF6", "space_group": "P-31c", "property": "infrared spectrum", "method": {"name": "r²SCAN, from the harmonic vibrations at Γ and the Born charges", "program": "dft", "known_error": "In our tests of r²SCAN on 200 measured infrared and Raman lines of 41 crystals, half of the frequencies were within 1.6% and nine in ten within 7%, soft ones worst, but no intensity was compared with a measurement."}, "notes": ["By symmetry, the optical modes are 3A1g + 8Eg, seen in Raman spectra alone; 5A2u + 9Eu, seen in infrared spectra alone; and 4A1u + 5A2g, seen in neither.", "Only a few kinds of bond are examined in naming a mode's motion, so it may also stretch others.", "The lines are at their harmonic, transverse frequencies. Stability away from Γ wasn't calculated. Intensities are areas, averaged over directions and for a mole of the formula as it's written. A relative one has the largest as 100, and is null where symmetry forbids the line. Brackets give the direction of the field that is absorbed. Only the main shares of the kinetic energy are given.", "The remaining notes are on the crystal's structure and ground state.", "r²SCAN puts Cu's and Ag's filled d levels too high, so such a compound's gap is typically 1 to 2 eV too narrow, and can close."], "values": {"infrared_active_lines": 14, "strongest_line_cm-1": 341, "its_intensity_km_per_mol": 658, "total_intensity_km_per_mol": 1730, "highest_polar_longitudinal_frequency_cm-1": 492, "lines": [{"frequency_cm-1": 45, "symmetry": "Eg", "relative_intensity": null, "raman_active": true, "kinetic_energy": "In 40%, F 38%, Zn 22%"}, {"frequency_cm-1": 64, "symmetry": "A2g", "relative_intensity": null, "raman_active": false, "kinetic_energy": "In 55%, F 38%"}, {"frequency_cm-1": 68, "symmetry": "A2u (∥ c)", "relative_intensity": 6, "raman_active": false, "kinetic_energy": "Ag 55%, F 40%"}, {"frequency_cm-1": 72, "symmetry": "Eu (⊥ c)", "relative_intensity": 0, "raman_active": false, "kinetic_energy": "Ag 83%, F 16%"}, {"frequency_cm-1": 84, "symmetry": "A2g", "relative_intensity": null, "raman_active": false, "kinetic_energy": "Zn 63%, In 21%, F 16%"}, {"frequency_cm-1": 94, "symmetry": "A1u", "relative_intensity": null, "raman_active": false, "kinetic_energy": "Ag 98%"}, {"frequency_cm-1": 96, "symmetry": "A2u (∥ c)", "relative_intensity": 0, "raman_active": false, "kinetic_energy": "Zn 44%, In 44%"}, {"frequency_cm-1": 97, "symmetry": "Eu (⊥ c)", "relative_intensity": 6, "raman_active": false, "kinetic_energy": "Ag 72%"}, {"frequency_cm-1": 101, "symmetry": "Eu (⊥ c)", "relative_intensity": 0, "raman_active": false, "kinetic_energy": "F 82%, Ag 15%"}, {"frequency_cm-1": 118, "symmetry": "Eg", "relative_intensity": null, "raman_active": true, "kinetic_energy": "F 96%"}, {"frequency_cm-1": 166, "symmetry": "A1u", "relative_intensity": null, "raman_active": false, "kinetic_energy": "F 98%"}, {"frequency_cm-1": 169, "symmetry": "A2u (∥ c)", "relative_intensity": 0, "raman_active": false, "kinetic_energy": "F 62%, Ag 17%"}, {"frequency_cm-1": 171, "symmetry": "Eu (⊥ c)", "relative_intensity": 29, "raman_active": false, "kinetic_energy": "F 86%"}, {"frequency_cm-1": 183, "symmetry": "A2g", "relative_intensity": null, "raman_active": false, "kinetic_energy": "F 84%"}, {"frequency_cm-1": 184, "symmetry": "A1g", "relative_intensity": null, "raman_active": true, "kinetic_energy": "F 100%"}, {"frequency_cm-1": 185, "symmetry": "Eg", "relative_intensity": null, "raman_active": true, "kinetic_energy": "F 87%"}, {"frequency_cm-1": 215, "symmetry": "Eu (⊥ c)", "relative_intensity": 0, "raman_active": false, "kinetic_energy": "Zn 49%, In 31%, F 17%"}, {"frequency_cm-1": 215, "symmetry": "Eg", "relative_intensity": null, "raman_active": true, "kinetic_energy": "Zn 48%, In 31%, F 21%"}, {"frequency_cm-1": 238, "symmetry": "Eg", "relative_intensity": null, "raman_active": true, "kinetic_energy": "F 93%", "motion": "stretches Zn–F"}, {"frequency_cm-1": 252, "symmetry": "Eu (⊥ c)", "relative_intensity": 13, "raman_active": false, "kinetic_energy": "F 94%", "motion": "stretches Zn–F"}, {"frequency_cm-1": 319, "symmetry": "A2u (∥ c)", "relative_intensity": 38, "raman_active": false, "kinetic_energy": "F 75%, Zn 21%", "motion": "stretches Zn–F"}, {"frequency_cm-1": 340, "symmetry": "Eg", "relative_intensity": null, "raman_active": true, "kinetic_energy": "F 84%", "motion": "stretches Zn–F"}, {"frequency_cm-1": 341, "symmetry": "Eu (⊥ c)", "relative_intensity": 100, "raman_active": false, "kinetic_energy": "F 81%", "motion": "stretches Zn–F"}, {"frequency_cm-1": 346, "symmetry": "Eg", "relative_intensity": null, "raman_active": true, "kinetic_energy": "F 97%", "motion": "stretches In–F"}, {"frequency_cm-1": 356, "symmetry": "Eu (⊥ c)", "relative_intensity": 11, "raman_active": false, "kinetic_energy": "F 99%", "motion": "stretches In–F"}, {"frequency_cm-1": 357, "symmetry": "A2g", "relative_intensity": null, "raman_active": false, "kinetic_energy": "F 85%, Zn 15%", "motion": "stretches Zn–F"}, {"frequency_cm-1": 411, "symmetry": "A1u", "relative_intensity": null, "raman_active": false, "kinetic_energy": "F 99%", "motion": "stretches Zn–F"}, {"frequency_cm-1": 411, "symmetry": "A1g", "relative_intensity": null, "raman_active": true, "kinetic_energy": "F 100%", "motion": "stretches Zn–F"}, {"frequency_cm-1": 418, "symmetry": "A2u (∥ c)", "relative_intensity": 26, "raman_active": false, "kinetic_energy": "F 84%, In 15%", "motion": "stretches In–F"}, {"frequency_cm-1": 441, "symmetry": "Eg", "relative_intensity": null, "raman_active": true, "kinetic_energy": "F 84%, In 15%", "motion": "stretches In–F"}, {"frequency_cm-1": 449, "symmetry": "Eu (⊥ c)", "relative_intensity": 33, "raman_active": false, "kinetic_energy": "F 85%", "motion": "stretches In–F"}, {"frequency_cm-1": 471, "symmetry": "A2g", "relative_intensity": null, "raman_active": false, "kinetic_energy": "F 77%, In 18%", "motion": "stretches In–F"}, {"frequency_cm-1": 476, "symmetry": "A1g", "relative_intensity": null, "raman_active": true, "kinetic_energy": "F 100%", "motion": "stretches In–F"}, {"frequency_cm-1": 476, "symmetry": "A1u", "relative_intensity": null, "raman_active": false, "kinetic_energy": "F 100%", "motion": "stretches In–F"}]}, "structure": {"cell": {"a": 5.514, "c": 9.975}, "sites": [["Ag", "2b", 0, 0, 0], ["Zn", "2c", "1/3", "2/3", 0.25], ["In", "2d", "2/3", "1/3", 0.25], ["F", "12i", 0.0069, 0.3722, 0.1404]], "relaxed_in": "r²SCAN", "starting_structure": "a calculated one from the Alexandria database"}, "ground_state": {"method": "r²SCAN", "program": "dft", "energy_above_hull_meV_per_atom": 37, "magnetic_order": "none"}, "notes_on_the_results": {"notes": ["The Born charges, as means over directions and each element's atoms, are 1.38 for Ag, 2.20 for Zn, 3.07 for In and −1.11 for F. A line's dipole needn't follow from the mean Born charges, since their principal values run from −1.37 to −0.68 for F."]}, "run_times": {"this_property": ["r²SCAN DFPT Γ-point phonons, permittivity and Born charges with their ground state (18 atoms, 75 k-points, further k-points of its own for the field's response): 58 s on 16 vCPUs (AMD EPYC)."]}}